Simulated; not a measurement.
{"formula": "ZrTiGa", "space_group": "P6_3/mmc", "property": "magnetic ground state among collinear orders", "method": {"name": "r²SCAN", "program": "dft", "known_error": "On metals with no moment on V to Ni or in an f shell in our tests, it told rightly whether a magnet has a net moment or is an antiferromagnet in 4 of 7, gave moments to 7 of 18 that have no magnetic order, and made weak magnets' moments several times too large. Its competing phases and elements may have used any of our builds. Put on one zero, their energies agreed within 0.13 meV per atom in nine of ten, but about one magnetic run in fifty ended in another state."}, "notes": ["The moments are spins alone, and a site's is that within a sphere whose radius is about 0.4 of its atom's shortest bond."], "caution": "Some of these results are doubtful; see the notes after them.", "values": {"magnetic_order": "antiferromagnetic", "kind_of_order_is_decided_in_this_method": false, "net_moment_μB_per_formula_unit": 0.0, "site_moments_μB": {"Ti": [0.33, -0.33]}}, "structure": {"cell": {"a": 4.632, "c": 5.795}, "sites": [["Zr", "2a", 0, 0, 0], ["Ti", "2c", "1/3", "2/3", 0.25], ["Ga", "2d", "1/3", "2/3", 0.75]], "relaxed_in": "r²SCAN", "starting_structure": "a calculated one from the Alexandria database"}, "ground_state": {"method": "r²SCAN", "program": "dft", "energy_above_hull_meV_per_atom": 70}, "notes_on_the_results": {"notes": ["The crystal lies 70 meV per atom above another structure of this formula, one from Alexandria in space group P4/nmm.", "The magnetic order is undecided, since the lowest states are too close to rank with confidence. The values are for one of them. Spins are opposed in all of the Ti–Ti pairs at 3.94 Å and in none at 4.63 Å. The spins form alternating (001) layers, 2.9 Å apart. DFT often gives a metal weak moments that the real one lacks, so this one's may not be real.", "This is the lowest state found from nine collinear starts. With the full k-points, and relaxed only where that promised a gain, this state lies 1.1 meV per Ti below the state without moments. Relaxing this order promised next to no gain, so its structure is the one to which the parallel start relaxed."]}}